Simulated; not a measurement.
{"formula": "FeAs2O4", "space_group": "P4_2/mbc", "property": "magnetic ordering temperature, exchange couplings and magnons", "method": {"name": "r²SCAN+U (U = 2.5 eV on Fe) fit to collinear orders' energies, with a classical Monte Carlo", "program": "The DFT code and UppASD 6.0.2", "known_error": "On oxides and fluorides with a U it was mostly too low, and came within a quarter of the measured ordering temperature for 7 of 9 in our first test but only 1 of 11 in a second, where it gave 0.1 to 2 times the measured one, and it was far too high for a ferromagnetic iodide."}, "notes": ["The couplings are from the energies of collinear orders, with the relaxed crystal held. 11 runs were made, in cells of up to 56 atoms. The k-meshes have 12 to 24 points.", "The magnons are from linear spin-wave theory without anisotropy.", "The Curie–Weiss temperature is much rougher than an ordering temperature, and can have the wrong sign where couplings compete.", "A coupling's neighbours are the number of such pairs that an atom of its first site has, on average.", "With the same couplings, quantum spins S would have mean-field and Curie–Weiss temperatures (S + 1)/S times as large as these classical ones.", "With a U the couplings and magnons may still be too strong. Classical spins order too low, which can hide that in the temperature.", "The remaining notes are on the crystal's structure and ground state.", "In our tests on oxides, the gap in r²SCAN with a U missed measured ones by 0.5 eV on average, and was about as often too wide as too narrow.", "r²SCAN+U can choose the wrong magnetic order, or give one to a crystal that really has none."], "values": {"neel_temperature_K": 42, "mean_field_temperature_K": 125, "curie_weiss_temperature_K": -145, "model_keeps_the_order": true, "magnon_bandwidth_meV": 17, "fastest_magnon_speed_km_per_s": 7.1, "slowest_magnon_speed_km_per_s": 2.9, "mean_spins_with_what_they_induce_μB": {"Fe": 4.0}, "chief_couplings": [{"pair": "Fe–Fe", "distance_Å": 2.81, "neighbours": 2, "spins": "opposed", "J_meV": -15.4}, {"pair": "Fe–Fe", "distance_Å": 5.62, "neighbours": 2, "spins": "parallel", "J_meV": -0.4}, {"pair": "Fe–Fe", "distance_Å": 6.03, "neighbours": 4, "spins": "parallel", "J_meV": -0.46}, {"pair": "Fe–Fe", "distance_Å": 6.65, "neighbours": 8, "spins": "opposed", "J_meV": -0.5}]}, "structure": {"cell": {"a": 8.525, "c": 5.625}, "sites": [["Fe", "4d", 0, 0.5, 0.25], ["As", "8h", 0.1735, 0.1888, 0], ["O", "8g", 0.1845, 0.6845, 0.25], ["O", "8h", 0.1407, 0.3899, 0]], "relaxed_in": "r²SCAN+U (U = 2.5 eV on Fe)", "starting_structure": "a calculated one from the Alexandria database"}, "ground_state": {"method": "r²SCAN+U", "program": "dft", "energy_above_hull_meV_per_atom": 0, "magnetic_order": "antiferromagnetic"}, "notes_on_the_results": {"notes": ["They are fitted to E = −Σ J e·e over pairs of unit vectors, so a positive J favours parallel spins. There are 4 couplings, out to 6.7 Å, which take in those of longer bonds. The fit misses the energies by 0.06 meV per spin, where those energies span 35 meV per spin.", "All of one atom's couplings add up to: Fe +32.4 meV. In such a sum each counts as positive where it favours this order. In the model, parallel spins lie 35 meV per spin above this order, with the structure held.", "In the model this order is stable against every small turn, so no spiral, canting or other order lies lower."]}, "run_times": {"this_property": ["r²SCAN+U single point, 4 runs (28 atoms, 24 k-points, spin-polarised): 37 to 51 s each on 4 vCPUs (Intel Xeon), summing to 3.0 min.", "r²SCAN+U single point, 7 runs (56 atoms, spin-polarised): from 13 s (18 k-points) to 27 s (12 k-points) on 16 vCPUs, summing to 2.5 min.", "UppASD, classical Heisenberg Monte Carlo temperature scan with the model's ground state and spin waves (4 spins and 32 couplings per cell, supercells of some thousands of spins): 20 s on 16 vCPUs (AMD EPYC).", "Together these used 56 vCPU-minutes."]}}